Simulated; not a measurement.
{"property": "XPS core-level shifts at a defect", "host": "zinc-blende GaP", "formula": "GaP", "space_group": "F-43m", "defect": "O on a site of P", "symbol": "O_P(-1)", "charge": -1, "series": ["Core-level shifts of O in zinc-blende GaP", "Core-level shifts of the host's atoms around a guest on a site of P in zinc-blende GaP"], "method": "Every value is calculated by DFT, and not measured, in the plane-wave PAW program VASP 6.6.1. The cell has 216 sites, on a lattice from r²SCAN in our DFT code, with one mean-value k-point, a cutoff of 410 eV, a finer grid for the density than usual and the PAW files Ga_GW, O and P_GW. The Ga that gets a hole has Ga_d_GW instead, whose d shell is in the valence, both with the hole and without, but not in the relaxation or the table of atoms. The start is the lowest state of this charge in an earlier search of many sites, shapes and spins, in r²SCAN and HSE06. Its relaxation is in the meta-GGA r²SCAN, as a closed shell. That state's bonds, charges and core levels are used to choose at most three atoms, within 5.5 Å of the defect. On that structure, r²SCAN, the screened hybrid HSE06 and the GGA PBEsol give each one's binding energy as the difference of two total energies (ΔSCF), without and with a whole core hole. Its electron leaves the cell, the valence electrons relax, and the atoms and the other core electrons are held. The hole has no spin, and there is no spin–orbit coupling. Such an energy holds a constant of the PAW file, so only its shift is given, from a reference in the same supercell. Our own code aligns each cell with the perfect one by its far atoms' core levels, and takes out the potential of a charged defect's images, as Kumagai and Oba's point charges (Phys. Rev. B 89, 195205) in the crystal's calculated static permittivity. Bader charges are from critic2, with the smooth valence density summed in the whole density's basins, so they can differ from all-electron ones. The warm-ups start from neutral atoms' density, which in a charged cell draws a harmless warning from VASP's mixer (BRMIX).", "definitions": "A positive shift is to a higher binding energy. It's that between two peaks of one sample, with one Fermi level, in the limit of few defects. A defect that moves the Fermi level also moves all the peaks together, which isn't counted. A charged defect's own potential is counted, with no screening by free carriers or by a nearby defect of the other sign. The initial-state part is from the Kohn–Sham core level in the ground state, and the screening part is the rest, which is negative where the electrons screen the hole better than at the reference. The final state is the one that an SCF with a closed shell reached, and there are no satellites, widths or intensities. Few atoms lie beside a dilute defect, so a shift doesn't show that its peak could be seen. A small v is a vacancy.", "lab_check": "This method missed its lab check, whose mark was a mean miss of 25%. On 36 shifts of a host's atom with one or two known bonds changed, r²SCAN's mean miss was 0.63 eV, or 56% of the measured shifts' mean size (59% in HSE06 and 52% in PBEsol). Of the 34 that were measured at 0.3 eV or more, it gave 33 the right sign and 1 almost no shift, but it gave the smaller shift of Si–H in silicon the wrong sign. All are lines of O, C, Si, Ge or As, so no metal's line was checked, and none was measured at a lone defect in a bulk crystal. They are of the same bond at a surface, at an interface or in a film, where its strain, screening and charge differ. Our shift was too large in 13 of the 14 where our defect was charged (mostly O–H), and too small in 15 of the 22 where it was neutral. On 6 shifts between two forms of a guest, mostly in heavily doped or implanted samples, r²SCAN's mean miss was 2.55 eV (89%), with every sign right. Most of that miss is from two shifts in SiO₂ between forms of opposite charge, which it made about 2.5 times too large.", "known_error": "In our tests in r²SCAN, a cell about twice as large moved 35 shifts at 16 charged defects by a mean 0.02 eV (1.5% of their mean size) and at most 0.08, and 12 shifts at 6 neutral ones by a mean 0.04 eV (6%) and at most 0.15, at a deep defect in silicon. A cutoff of 600 eV with harder PAW files for the light elements moved 20 shifts by a mean 0.01 eV (0.7%). Like atoms' core levels in the perfect cells differ by up to 0.04 eV, and mostly by under 0.01, so a shift of under 0.1 eV means little. Searching 61 defects again, with three times the random moves, found a lower state at 7 of their 183 stable charges (4%).", "notes": ["With one k-point, atoms that should be alike beside a deep defect in silicon can differ in their places and shifts, and the most shifted of them is the one given. This host has shown the same error.", "In our tests on a few gas molecules, the frozen core of this PAW file for P made P 2p shifts about 8% larger than all-electron ΔSCF's in PySCF."], "lines": [{"line": "O 1s", "atom": "O1", "which": "the defect's own O", "neighbours_in_r²SCAN": "3 Ga at 1.93 to 2.07 Å", "Bader_charge_in_r²SCAN_e": -1.18, "against": "the line of O_P(+1) in the same crystal", "shift_eV": {"r²SCAN": -1.28, "HSE06": -1.32, "PBEsol": -1.17}, "agreement_between_methods": "The three methods agree on the sign. They span 0.15 eV, or 12% of their mean size.", "parts_in_r²SCAN_eV": {"initial_state": -1.4, "screening": 0.12}, "alignment_and_images_included_in_r²SCAN_eV": -0.41, "reference_sites_in_r²SCAN": [{"neighbours": "3 Ga at 2.02 to 2.03 Å", "Bader_charge_e": -1.18}]}, {"line": "Ga 2p", "atom": "Ga4", "which": "the Ga whose bonds the defect changes most, or one of several such, which is on or near a site of its own, 2.1 Å from the nearest part of the defect", "neighbours_in_r²SCAN": "1 O at 2.07 Å, 2 P at 2.47 Å and 1 Ga at 2.65 Å", "Bader_charge_in_r²SCAN_e": 0.83, "against": "the line of Ga in the perfect crystal", "shift_eV": {"r²SCAN": -0.47, "HSE06": -0.43, "PBEsol": -0.45}, "agreement_between_methods": "The three methods agree on the sign. They span 0.04 eV, or 9% of their mean size.", "parts_in_r²SCAN_eV": {"initial_state": -0.52, "screening": 0.05}, "alignment_and_images_included_in_r²SCAN_eV": -0.24, "reference_sites_in_r²SCAN": [{"neighbours": "4 P at 2.36 Å", "Bader_charge_e": 0.8}]}, {"line": "P 2p", "atom": "P8", "which": "the P whose bonds the defect changes most, or one of several such, which is on or near a site of its own, 3.3 Å from the nearest part of the defect", "neighbours_in_r²SCAN": "4 Ga at 2.35 to 2.76 Å", "Bader_charge_in_r²SCAN_e": -0.78, "against": "the line of P in the perfect crystal", "shift_eV": {"r²SCAN": -0.63, "HSE06": -0.64, "PBEsol": -0.58}, "agreement_between_methods": "The three methods agree on the sign. They span 0.06 eV, or 10% of their mean size.", "parts_in_r²SCAN_eV": {"initial_state": -0.55, "screening": -0.08}, "alignment_and_images_included_in_r²SCAN_eV": -0.23, "reference_sites_in_r²SCAN": [{"neighbours": "4 Ga at 2.36 Å", "Bader_charge_e": -0.8}]}], "structure_in_r²SCAN": {"shape": "One O lies 0.81 Å from a 4-fold site of P, with 3 Ga at 1.93 to 2.07 Å. Of the host's other atoms, these have drawn together: Ga–Ga from 3.86 to 2.65 Å.", "largest_force_eV_per_Å": 0.02, "triplet_above_the_closed_shell_at_this_structure_and_k_point_eV": 1.7, "references": {"O_P(+1)": "One O lies 0.39 Å from a 4-fold site of P, with 3 Ga at 2.02 to 2.03 Å."}, "primitive_cell_Å": ["2.7260 -2.7260 0.0000", "-2.7260 0.0000 -2.7260", "2.7260 2.7260 0.0000"], "supercell_matrix": [[-3, -6, -3], [-3, 0, 3], [-3, 0, -3]], "nearest_image_Å": 16.4}, "run_times": ["r²SCAN relaxation in VASP, with core levels and a triplet's single point, 2 runs (216 atoms): 1,475 to 1,834 s each on 16 vCPUs (AMD EPYC).", "r²SCAN relaxation of the perfect cell in VASP, with core levels (216 atoms): 505 s on 16 vCPUs (AMD EPYC).", "r²SCAN single point in VASP, and its Bader charges in critic2, 3 runs (216 atoms): 737 to 1,054 s each on 16 vCPUs (AMD EPYC).", "r²SCAN single points without a core hole and with each, in VASP, from a semilocal warm-up, 5 runs (216 atoms): 912 to 2,053 s each on 16 vCPUs (AMD EPYC, Intel Xeon).", "HSE06 single point without a core hole, in VASP, from a semilocal warm-up, 5 runs (216 atoms): 2,041 to 2,817 s each on 16 vCPUs (AMD EPYC, Intel Xeon).", "HSE06 single point with a core hole, in VASP, from a semilocal warm-up, 6 runs (216 atoms): 1,848 to 2,615 s each on 16 vCPUs (AMD EPYC, Intel Xeon).", "PBEsol single points without a core hole and with each, in VASP, from a semilocal warm-up, 5 runs (216 atoms): 366 to 852 s each on 16 vCPUs (AMD EPYC).", "PBEsol single point without a core hole, in VASP, from a semilocal warm-up (216 atoms): 176 s on 16 vCPUs (Intel Xeon)."]}